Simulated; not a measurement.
{"formula": "C9H14BrNO", "space_group": "Cc", "property": "electric field gradients and quadrupole couplings", "method": {"name": "r²SCAN+rVV10", "program": "dft", "known_error": "In our tests on 74 crystals, 83 quadrupole couplings of various elements lay typically 10% from the measured ones, and within 25% four times in five, though small ones can be far off."}, "notes": ["The gradients are for atoms at rest. Vzz is the tensor's principal value of largest size. A coupling is the size of eQVzz/h, for the isotope's tabulated quadrupole moment Q (Stone, IAEA, INDC(NDS)-0833, 2021). A site's number counts its element's sites in the structure's order.", "Our tests had no ²H, and no ¹⁴N in a molecule. Where water or a CH₃, NH₃ or NH₄ group turns, a measured coupling is an average, and can be far smaller.", "The remaining notes are on the crystal's structure and ground state.", "In a crystal of molecules, the gap in r²SCAN+rVV10 was typically 35 to 45% narrower than by G₀W₀ in our tests."], "caution": "Some of these results are doubtful; see the notes after them.", "values": {"sites": {"C1": {"Vzz_1e21_V_per_m2": -0.43, "asymmetry": 0.61}, "C2": {"Vzz_1e21_V_per_m2": 4.83, "asymmetry": 0.21}, "C3": {"Vzz_1e21_V_per_m2": 1.11, "asymmetry": 0.94}, "C4": {"Vzz_1e21_V_per_m2": 0.69, "asymmetry": 0.34}, "C5": {"Vzz_1e21_V_per_m2": 0.91, "asymmetry": 0.74}, "C6": {"Vzz_1e21_V_per_m2": -2.16, "asymmetry": 0.65}, "C7": {"Vzz_1e21_V_per_m2": 2.88, "asymmetry": 0.35}, "C8": {"Vzz_1e21_V_per_m2": 0.71, "asymmetry": 0.88}, "C9": {"Vzz_1e21_V_per_m2": 0.64, "asymmetry": 0.96}, "H1": {"Vzz_1e21_V_per_m2": 2.7, "asymmetry": 0.02, "isotope": "2H", "quadrupole_coupling_size_MHz": 0.187, "highest_NQR_line_MHz": 0.141}, "H2": {"Vzz_1e21_V_per_m2": 2.67, "asymmetry": 0.02, "isotope": "2H", "quadrupole_coupling_size_MHz": 0.184, "highest_NQR_line_MHz": 0.139}, "H3": {"Vzz_1e21_V_per_m2": 2.81, "asymmetry": 0.03, "isotope": "2H", "quadrupole_coupling_size_MHz": 0.194, "highest_NQR_line_MHz": 0.147}, "H4": {"Vzz_1e21_V_per_m2": 2.74, "asymmetry": 0.05, "isotope": "2H", "quadrupole_coupling_size_MHz": 0.189, "highest_NQR_line_MHz": 0.144}, "H5": {"Vzz_1e21_V_per_m2": 2.76, "asymmetry": 0.01, "isotope": "2H", "quadrupole_coupling_size_MHz": 0.191, "highest_NQR_line_MHz": 0.143}, "H6": {"Vzz_1e21_V_per_m2": 2.65, "asymmetry": 0.01, "isotope": "2H", "quadrupole_coupling_size_MHz": 0.183, "highest_NQR_line_MHz": 0.138}, "H7": {"Vzz_1e21_V_per_m2": 2.65, "asymmetry": 0.02, "isotope": "2H", "quadrupole_coupling_size_MHz": 0.183, "highest_NQR_line_MHz": 0.139}, "H8": {"Vzz_1e21_V_per_m2": 2.74, "asymmetry": 0.02, "isotope": "2H", "quadrupole_coupling_size_MHz": 0.189, "highest_NQR_line_MHz": 0.143}, "H9": {"Vzz_1e21_V_per_m2": 2.76, "asymmetry": 0.02, "isotope": "2H", "quadrupole_coupling_size_MHz": 0.191, "highest_NQR_line_MHz": 0.144}, "H10": {"Vzz_1e21_V_per_m2": 2.62, "asymmetry": 0.03, "isotope": "2H", "quadrupole_coupling_size_MHz": 0.181, "highest_NQR_line_MHz": 0.137}, "H11": {"Vzz_1e21_V_per_m2": 2.78, "asymmetry": 0.01, "isotope": "2H", "quadrupole_coupling_size_MHz": 0.192, "highest_NQR_line_MHz": 0.145}, "H12": {"Vzz_1e21_V_per_m2": 2.74, "asymmetry": 0.04, "isotope": "2H", "quadrupole_coupling_size_MHz": 0.189, "highest_NQR_line_MHz": 0.144}, "H13": {"Vzz_1e21_V_per_m2": 2.69, "asymmetry": 0.02, "isotope": "2H", "quadrupole_coupling_size_MHz": 0.186, "highest_NQR_line_MHz": 0.14}, "H14": {"Vzz_1e21_V_per_m2": 2.7, "asymmetry": 0.02, "isotope": "2H", "quadrupole_coupling_size_MHz": 0.186, "highest_NQR_line_MHz": 0.141}, "O": {"Vzz_1e21_V_per_m2": 24.5, "asymmetry": 0.44, "isotope": "17O", "quadrupole_coupling_size_MHz": 15.2, "highest_NQR_line_MHz": 4.39}, "N": {"Vzz_1e21_V_per_m2": 3.72, "asymmetry": 0.47, "isotope": "14N", "quadrupole_coupling_size_MHz": 1.84, "highest_NQR_line_MHz": 1.59}, "Br": {"Vzz_1e21_V_per_m2": 71.6, "asymmetry": 0.04, "Vzz_axis": "towards a neighbouring C", "isotope": "79Br", "quadrupole_coupling_size_MHz": 535, "highest_NQR_line_MHz": 267}}}, "structure": {"cell": {"a": 5.888, "b": 18.571, "c": 8.048, "beta": 95.32}, "sites": [["C", "4a", 0, 0.0514, 0], ["C", "4a", 0.0279, 0.3036, 0.0599], ["C", "4a", 0.1355, 0.1594, 0.4135], ["C", "4a", 0.1614, 0.1052, 0.2716], ["C", "4a", 0.1579, 0.0969, 0.9025], ["C", "4a", 0.3371, 0.1391, 0.175], ["C", "4a", 0.3462, 0.2074, 0.4178], ["C", "4a", 0.3833, 0.114, 0.0072], ["C", "4a", 0.4435, 0.4105, 0.659], ["H", "4a", 0.081, -0.0006, 0.0327], ["H", "4a", 0.0735, 0.1473, 0.8622], ["H", "4a", 0.1197, 0.1339, 0.5336], ["H", "4a", 0.1849, 0.2752, 0.0404], ["H", "4a", 0.1967, 0.0691, 0.7888], ["H", "4a", 0.2301, 0.0537, 0.3214], ["H", "4a", 0.3041, 0.2648, 0.4192], ["H", "4a", 0.328, 0.4428, 0.7279], ["H", "4a", 0.3435, 0.4605, 0.4208], ["H", "4a", 0.3555, 0.3595, 0.6282], ["H", "4a", 0.4852, 0.1539, 0.9474], ["H", "4a", 0.4622, 0.2121, 0.6766], ["H", "4a", 0.4855, 0.0645, 0.0202], ["H", "4a", 0.4819, 0.3084, 0.883], ["O", "4a", 0.098, 0.2664, 0.7078], ["N", "4a", 0.4378, 0.1933, 0.2537], ["Br", "4a", 0.1186, 0.4055, 0.0871]], "relaxed_in": "r²SCAN+rVV10", "starting_structure": "a measured one from the Crystallography Open Database"}, "ground_state": {"method": "r²SCAN+rVV10", "program": "dft", "energy_above_hull_meV_per_atom": 224, "magnetic_order": "none"}, "notes_on_the_results": {"notes": ["Among the atoms of Br, Vzz lies along 2 different directions.", "By Löwdin's projections, Br's p orbital along the axis of Vzz holds 1.25 electrons, and the two across it 1.96 each on average. These counts move charge from anions to cations, so they compare only between sites with like neighbours, and to about 0.03 electron. In our tests such counts followed large changes of a gradient, but not always those of about 10%.", "Where the asymmetry is near 1, Vzz's sign and axis say little.", "The remaining notes are on the crystal's structure and ground state.", "Its volume ends 7% smaller than in the measured structure from which it began. The calculation leaves out thermal and zero-point expansion."]}, "run_times": {"this_property": ["r²SCAN+rVV10 single point with electric field gradients (52 atoms, 108 k-points): 28 s on 16 vCPUs (AMD EPYC).", "r²SCAN+rVV10 single point (52 atoms, 108 k-points): 29 s on 16 vCPUs (AMD EPYC).", "Together these used 15 vCPU-minutes."]}}